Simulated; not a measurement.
{"series": "Ions by the loss of F from MF3(NH2), in the gas", "what_changes": "the central atom, M", "about": "These values are gathered from the members' own records, and the series may have further members that aren't given here. A pair of members is compared in the methods that have both. The methods disagree on it if two put it in opposite orders, each by more than any stated margin, and it's otherwise too close to tell if one is within that margin. Signs are counted likewise. A percentage is null where the mean size is within the margin. Agreement between methods doesn't show that they're right.", "quantities": [{"quantity": "the threshold at 0 K of dissociative attachment, with the electron on what is lost, in eV", "methods_and_checks": ["A threshold is the least energy that an electron has to bring for the parts at rest, with no barrier or resonance calculated, and a negative one means that the step gives out energy. Single points in PySCF, in a triple-zeta basis with diffuse functions (quadruple zeta for CCSD(T)), on ωB97X-D3(BJ) structures, with a shared spin–orbit shift and, unless the value is vertical, zero-point energy. A member may never have been made. Each ion has the lowest form that any start reached. Other isomers weren't searched for, and may lie lower. Thresholds of attachment aren't checked against measurements."], "members": [{"member": "e⁻ + TiF3(NH2) → TiF2(NH2) + F⁻", "ωB97M-V": 2.3, "PBE0-D3(BJ)": 2.42, "r²SCAN-D4": 2.73, "B2GP-PLYP-D3(BJ)": 2.43, "CCSD(T)": 2.49}, {"member": "e⁻ + ZrF3(NH2) → ZrF2(NH2) + F⁻", "ωB97M-V": 3.34, "PBE0-D3(BJ)": 3.3, "r²SCAN-D4": 3.35, "B2GP-PLYP-D3(BJ)": 3.31, "CCSD(T)": 3.35}, {"member": "e⁻ + HfF3(NH2) → HfF2(NH2) + F⁻", "ωB97M-V": 3.6, "PBE0-D3(BJ)": 3.52, "r²SCAN-D4": 3.58, "B2GP-PLYP-D3(BJ)": 3.55, "CCSD(T)": 3.58}, {"member": "e⁻ + TaF3(NH2) → TaF2(NH2) + F⁻", "ωB97M-V": 2.39, "PBE0-D3(BJ)": 2.57, "r²SCAN-D4": 2.74, "B2GP-PLYP-D3(BJ)": 2.4, "CCSD(T)": 2.33}, {"member": "e⁻ + MoF3(NH2) → MoF2(NH2) + F⁻", "ωB97M-V": 1.24, "PBE0-D3(BJ)": 1.27, "r²SCAN-D4": 1.46, "B2GP-PLYP-D3(BJ)": 1.22, "CCSD(T)": 1.18}, {"member": "e⁻ + WF3(NH2) → WF2(NH2) + F⁻", "note": "The methods disagree on the spin of WF2(NH2): the quartet is lower in PBE0-D3(BJ) and r²SCAN-D4, by up to 0.15 eV. The relaxed WF2(NH2) is taken as the doublet in every method.", "ωB97M-V": 1.85, "PBE0-D3(BJ)": 1.84, "r²SCAN-D4": 2.02, "B2GP-PLYP-D3(BJ)": 1.85, "CCSD(T)": 1.89}, {"member": "e⁻ + RuF3(NH2) → RuF2(NH2) + F⁻", "note": "The methods disagree on the spin of RuF2(NH2): the quartet is lower in PBE0-D3(BJ) and r²SCAN-D4, by up to 0.06 eV. The relaxed RuF2(NH2) is taken as the doublet in every method. The singlet of RuF3(NH2) lies too close to its quintet to be sure of its spin. Its own record has more doubts.", "ωB97M-V": 0.0, "PBE0-D3(BJ)": 0.36, "r²SCAN-D4": 0.79, "B2GP-PLYP-D3(BJ)": 0.06, "CCSD(T)": 0.21}, {"member": "e⁻ + IrF3(NH2) → IrF2(NH2) + F⁻", "ωB97M-V": 0.24, "PBE0-D3(BJ)": 0.41, "r²SCAN-D4": 0.77, "B2GP-PLYP-D3(BJ)": 0.07, "CCSD(T)": 0.13}, {"member": "e⁻ + SiF3(NH2) → SiF2(NH2) + F⁻", "ωB97M-V": 3.71, "PBE0-D3(BJ)": 3.53, "r²SCAN-D4": 3.55, "B2GP-PLYP-D3(BJ)": 3.61, "CCSD(T)": 3.75}, {"member": "e⁻ + GeF3(NH2) → GeF2(NH2) + F⁻", "ωB97M-V": 1.98, "PBE0-D3(BJ)": 1.94, "r²SCAN-D4": 1.93, "B2GP-PLYP-D3(BJ)": 2.01, "CCSD(T)": 2.16}, {"member": "e⁻ + SnF3(NH2) → SnF2(NH2) + F⁻", "ωB97M-V": 1.31, "PBE0-D3(BJ)": 1.25, "r²SCAN-D4": 1.23, "B2GP-PLYP-D3(BJ)": 1.25, "CCSD(T)": 1.43}], "agreement": {"margin": 0.05, "all methods": {"on_each_member's_sign": {"agree": 10, "disagree": 0, "too_close_to_tell": 1}, "on_each_pair's_order": {"agree": 50, "disagree": 4, "too_close_to_tell": 1}}, "PBE0-D3(BJ) against ωB97M-V": {"on_each_member's_sign": {"agree": 10, "disagree": 0, "too_close_to_tell": 1}, "on_each_pair's_order": {"agree": 52, "disagree": 0, "too_close_to_tell": 3}, "mean_difference": 0.0409, "mean_absolute_difference_as_percent_of_the_mean_size": 5.8, "mean_absolute_difference_in_changes_between_members_as_percent_of_their_mean_size": 11.8}, "r²SCAN-D4 against ωB97M-V": {"on_each_member's_sign": {"agree": 10, "disagree": 0, "too_close_to_tell": 1}, "on_each_pair's_order": {"agree": 50, "disagree": 2, "too_close_to_tell": 3}, "mean_difference": 0.199, "mean_absolute_difference_as_percent_of_the_mean_size": 12.8, "mean_absolute_difference_in_changes_between_members_as_percent_of_their_mean_size": 23.4}, "B2GP-PLYP-D3(BJ) against ωB97M-V": {"on_each_member's_sign": {"agree": 10, "disagree": 0, "too_close_to_tell": 1}, "on_each_pair's_order": {"agree": 52, "disagree": 0, "too_close_to_tell": 3}, "mean_difference": -0.0182, "mean_absolute_difference_as_percent_of_the_mean_size": 3.0, "mean_absolute_difference_in_changes_between_members_as_percent_of_their_mean_size": 6.3}, "CCSD(T) against ωB97M-V": {"on_each_member's_sign": {"agree": 10, "disagree": 0, "too_close_to_tell": 1}, "on_each_pair's_order": {"agree": 53, "disagree": 2}, "mean_difference": 0.0491, "mean_absolute_difference_as_percent_of_the_mean_size": 4.7, "mean_absolute_difference_in_changes_between_members_as_percent_of_their_mean_size": 8.9}}}, {"quantity": "the threshold at 0 K of dissociative ionisation, in eV", "methods_and_checks": ["A threshold is the least energy that an electron has to bring for the parts at rest, with no barrier or resonance calculated, and a negative one means that the step gives out energy. Single points in PySCF, in a triple-zeta basis with diffuse functions (quadruple zeta for CCSD(T)), on ωB97X-D3(BJ) structures, with a shared spin–orbit shift and, unless the value is vertical, zero-point energy. A member may never have been made. Each ion has the lowest form that any start reached. Other isomers weren't searched for, and may lie lower. The check that follows covers only the members that are marked as within it. On 16 measured thresholds of dissociative ionisation (of halomethanes, three hydrides and three carbonyls), ωB97M-V is off by a mean of 0.25 eV (2.1%), which passes the limit of 3% that was set beforehand, as do its trends."], "members": [{"member": "e⁻ + TiF3(NH2) → TiF2(NH2)⁺ + F + 2 e⁻", "ωB97M-V": 13.85, "PBE0-D3(BJ)": 13.76, "r²SCAN-D4": 13.9, "B2GP-PLYP-D3(BJ)": 13.83, "CCSD(T)": 13.94}, {"member": "e⁻ + ZrF3(NH2) → ZrF2(NH2)⁺ + F + 2 e⁻", "ωB97M-V": 13.72, "PBE0-D3(BJ)": 13.58, "r²SCAN-D4": 13.68, "B2GP-PLYP-D3(BJ)": 13.74, "CCSD(T)": 13.8}, {"member": "e⁻ + HfF3(NH2) → HfF2(NH2)⁺ + F + 2 e⁻", "ωB97M-V": 14.07, "PBE0-D3(BJ)": 13.93, "r²SCAN-D4": 14.07, "B2GP-PLYP-D3(BJ)": 14.09, "CCSD(T)": 14.12}, {"member": "e⁻ + TaF3(NH2) → TaF2(NH2)⁺ + F + 2 e⁻", "ωB97M-V": 12.93, "PBE0-D3(BJ)": 12.8, "r²SCAN-D4": 12.92, "B2GP-PLYP-D3(BJ)": 12.86, "CCSD(T)": 12.87}, {"member": "e⁻ + MoF3(NH2) → MoF2(NH2)⁺ + F + 2 e⁻", "ωB97M-V": 12.99, "PBE0-D3(BJ)": 12.87, "r²SCAN-D4": 12.95, "B2GP-PLYP-D3(BJ)": 12.97, "CCSD(T)": 12.93}, {"member": "e⁻ + WF3(NH2) → WF2(NH2)⁺ + F + 2 e⁻", "note": "The methods disagree on the spin of WF2(NH2)⁺: the singlet is lower in ωB97M-V, by up to 0.02 eV. The relaxed WF2(NH2)⁺ is taken as the triplet in every method.", "ωB97M-V": 13.04, "PBE0-D3(BJ)": 12.7, "r²SCAN-D4": 12.93, "B2GP-PLYP-D3(BJ)": 12.97, "CCSD(T)": 13.06}, {"member": "e⁻ + RuF3(NH2) → RuF2(NH2)⁺ + F + 2 e⁻", "note": "The singlet of RuF3(NH2) lies too close to its quintet to be sure of its spin. The triplet of RuF3(NH2) lies too close to its quintet to be sure of its spin. Its own record has more doubts.", "ωB97M-V": 12.29, "PBE0-D3(BJ)": 12.3, "r²SCAN-D4": 12.53, "B2GP-PLYP-D3(BJ)": 12.5, "CCSD(T)": 12.36}, {"member": "e⁻ + IrF3(NH2) → IrF2(NH2)⁺ + F + 2 e⁻", "note": "In the reference determinant of B2GP-PLYP-D3(BJ), IrF2(NH2)⁺ is a mixture of spins (⟨S²⟩ is 0.95, against 0.75 for a pure doublet), which makes B2GP-PLYP-D3(BJ) less sure.", "ωB97M-V": 12.61, "PBE0-D3(BJ)": 12.53, "r²SCAN-D4": 12.72, "B2GP-PLYP-D3(BJ)": 12.56, "CCSD(T)": 12.5}, {"member": "e⁻ + SiF3(NH2) → SiF2(NH2)⁺ + F + 2 e⁻", "ωB97M-V": 14.48, "PBE0-D3(BJ)": 14.4, "r²SCAN-D4": 14.52, "B2GP-PLYP-D3(BJ)": 14.49, "CCSD(T)": 14.61}, {"member": "e⁻ + GeF3(NH2) → GeF2(NH2)⁺ + F + 2 e⁻", "ωB97M-V": 13.8, "PBE0-D3(BJ)": 13.7, "r²SCAN-D4": 13.83, "B2GP-PLYP-D3(BJ)": 13.82, "CCSD(T)": 13.92}, {"member": "e⁻ + SnF3(NH2) → SnF2(NH2)⁺ + F + 2 e⁻", "note": "SnF2(NH2)⁺ keeps 1 imaginary mode, of up to 148i cm⁻¹, which pushing the atoms that way didn't remove.", "ωB97M-V": 13.42, "PBE0-D3(BJ)": 13.29, "r²SCAN-D4": 13.46, "B2GP-PLYP-D3(BJ)": 13.41, "CCSD(T)": 13.53}], "agreement": {"margin": 0.05, "all methods": {"on_each_member's_sign": {"agree": 11, "disagree": 0}, "on_each_pair's_order": {"agree": 51, "disagree": 2, "too_close_to_tell": 2}}, "PBE0-D3(BJ) against ωB97M-V": {"on_each_member's_sign": {"agree": 11, "disagree": 0}, "on_each_pair's_order": {"agree": 52, "disagree": 1, "too_close_to_tell": 2}, "mean_difference": -0.122, "mean_absolute_difference_as_percent_of_the_mean_size": 0.9, "mean_absolute_difference_in_changes_between_members_as_percent_of_their_mean_size": 10.4}, "r²SCAN-D4 against ωB97M-V": {"on_each_member's_sign": {"agree": 11, "disagree": 0}, "on_each_pair's_order": {"agree": 51, "disagree": 0, "too_close_to_tell": 4}, "mean_difference": 0.0282, "mean_absolute_difference_as_percent_of_the_mean_size": 0.5, "mean_absolute_difference_in_changes_between_members_as_percent_of_their_mean_size": 12.6}, "B2GP-PLYP-D3(BJ) against ωB97M-V": {"on_each_member's_sign": {"agree": 11, "disagree": 0}, "on_each_pair's_order": {"agree": 53, "disagree": 0, "too_close_to_tell": 2}, "mean_difference": 0.00364, "mean_absolute_difference_as_percent_of_the_mean_size": 0.4, "mean_absolute_difference_in_changes_between_members_as_percent_of_their_mean_size": 9.5}, "CCSD(T) against ωB97M-V": {"on_each_member's_sign": {"agree": 11, "disagree": 0}, "on_each_pair's_order": {"agree": 53, "disagree": 0, "too_close_to_tell": 2}, "mean_difference": 0.04, "mean_absolute_difference_as_percent_of_the_mean_size": 0.6, "mean_absolute_difference_in_changes_between_members_as_percent_of_their_mean_size": 11.9}}}, {"quantity": "the threshold at 0 K of dissociative attachment, with the electron on what remains, in eV", "methods_and_checks": ["A threshold is the least energy that an electron has to bring for the parts at rest, with no barrier or resonance calculated, and a negative one means that the step gives out energy. Single points in PySCF, in a triple-zeta basis with diffuse functions (quadruple zeta for CCSD(T)), on ωB97X-D3(BJ) structures, with a shared spin–orbit shift and, unless the value is vertical, zero-point energy. A member may never have been made. Each ion has the lowest form that any start reached. Other isomers weren't searched for, and may lie lower. Thresholds of attachment aren't checked against measurements."], "members": [{"member": "e⁻ + TiF3(NH2) → TiF2(NH2)⁻ + F", "note": "The methods disagree on the spin of TiF2(NH2)⁻: the triplet is lower in PBE0-D3(BJ) and B2GP-PLYP-D3(BJ), by up to 0.12 eV. The relaxed TiF2(NH2)⁻ is taken as the singlet in every method. In ωB97M-V, TiF2(NH2)⁻ is a mixture of spins (⟨S²⟩ is 0.35, against 0.00 for a pure singlet), and no energy is corrected for that.", "ωB97M-V": 5.1, "PBE0-D3(BJ)": 5.23, "r²SCAN-D4": 5.61, "B2GP-PLYP-D3(BJ)": 5.39, "CCSD(T)": 5.36}, {"member": "e⁻ + ZrF3(NH2) → ZrF2(NH2)⁻ + F", "ωB97M-V": 6.07, "PBE0-D3(BJ)": 6.0, "r²SCAN-D4": 6.19, "B2GP-PLYP-D3(BJ)": 6.02, "CCSD(T)": 5.94}, {"member": "e⁻ + HfF3(NH2) → HfF2(NH2)⁻ + F", "ωB97M-V": 6.14, "PBE0-D3(BJ)": 6.06, "r²SCAN-D4": 6.28, "B2GP-PLYP-D3(BJ)": 6.09, "CCSD(T)": 6.0}, {"member": "e⁻ + TaF3(NH2) → TaF2(NH2)⁻ + F", "ωB97M-V": 5.21, "PBE0-D3(BJ)": 5.18, "r²SCAN-D4": 5.42, "B2GP-PLYP-D3(BJ)": 5.16, "CCSD(T)": 5.02}, {"member": "e⁻ + MoF3(NH2) → MoF2(NH2)⁻ + F", "note": "The quintet of MoF2(NH2)⁻ lies too close to its triplet to be sure of its spin. In the reference determinant of B2GP-PLYP-D3(BJ), MoF2(NH2)⁻ is a mixture of spins (⟨S²⟩ is 2.24, against 2.00 for a pure triplet), which makes B2GP-PLYP-D3(BJ) less sure.", "ωB97M-V": 3.81, "PBE0-D3(BJ)": 3.87, "r²SCAN-D4": 4.1, "B2GP-PLYP-D3(BJ)": 3.83, "CCSD(T)": 3.69}, {"member": "e⁻ + WF3(NH2) → WF2(NH2)⁻ + F", "note": "In the reference determinant of B2GP-PLYP-D3(BJ), WF2(NH2)⁻ is a mixture of spins (⟨S²⟩ is 2.20, against 2.00 for a pure triplet), which makes B2GP-PLYP-D3(BJ) less sure.", "ωB97M-V": 4.48, "PBE0-D3(BJ)": 4.3, "r²SCAN-D4": 4.63, "B2GP-PLYP-D3(BJ)": 4.48, "CCSD(T)": 4.39}, {"member": "e⁻ + RuF3(NH2) → RuF2(NH2)⁻ + F", "note": "The singlet of RuF3(NH2) lies too close to its quintet to be sure of its spin. The triplet of RuF3(NH2) lies too close to its quintet to be sure of its spin.", "ωB97M-V": 1.32, "PBE0-D3(BJ)": 1.65, "r²SCAN-D4": 2.12, "B2GP-PLYP-D3(BJ)": 1.41, "CCSD(T)": 1.46}, {"member": "e⁻ + IrF3(NH2) → IrF2(NH2)⁻ + F", "ωB97M-V": 1.45, "PBE0-D3(BJ)": 1.72, "r²SCAN-D4": 2.21, "B2GP-PLYP-D3(BJ)": 1.48, "CCSD(T)": 1.44}, {"member": "e⁻ + SiF3(NH2) → SiF2(NH2)⁻ + F", "ωB97M-V": 5.23, "PBE0-D3(BJ)": 5.18, "r²SCAN-D4": 5.38, "B2GP-PLYP-D3(BJ)": 5.35, "CCSD(T)": 5.38}, {"member": "e⁻ + GeF3(NH2) → GeF2(NH2)⁻ + F", "ωB97M-V": 2.46, "PBE0-D3(BJ)": 2.48, "r²SCAN-D4": 2.58, "B2GP-PLYP-D3(BJ)": 2.59, "CCSD(T)": 2.67}, {"member": "e⁻ + SnF3(NH2) → SnF2(NH2)⁻ + F", "ωB97M-V": 1.41, "PBE0-D3(BJ)": 1.38, "r²SCAN-D4": 1.49, "B2GP-PLYP-D3(BJ)": 1.36, "CCSD(T)": 1.5}], "agreement": {"margin": 0.05, "all methods": {"on_each_member's_sign": {"agree": 11, "disagree": 0}, "on_each_pair's_order": {"agree": 49, "disagree": 4, "too_close_to_tell": 2}}, "PBE0-D3(BJ) against ωB97M-V": {"on_each_member's_sign": {"agree": 11, "disagree": 0}, "on_each_pair's_order": {"agree": 50, "disagree": 1, "too_close_to_tell": 4}, "mean_difference": 0.0336, "mean_absolute_difference_as_percent_of_the_mean_size": 2.9, "mean_absolute_difference_in_changes_between_members_as_percent_of_their_mean_size": 7.9}, "r²SCAN-D4 against ωB97M-V": {"on_each_member's_sign": {"agree": 11, "disagree": 0}, "on_each_pair's_order": {"agree": 50, "disagree": 3, "too_close_to_tell": 2}, "mean_difference": 0.303, "mean_absolute_difference_as_percent_of_the_mean_size": 7.8, "mean_absolute_difference_in_changes_between_members_as_percent_of_their_mean_size": 12.6}, "B2GP-PLYP-D3(BJ) against ωB97M-V": {"on_each_member's_sign": {"agree": 11, "disagree": 0}, "on_each_pair's_order": {"agree": 50, "disagree": 1, "too_close_to_tell": 4}, "mean_difference": 0.0436, "mean_absolute_difference_as_percent_of_the_mean_size": 2.1, "mean_absolute_difference_in_changes_between_members_as_percent_of_their_mean_size": 5.3}, "CCSD(T) against ωB97M-V": {"on_each_member's_sign": {"agree": 11, "disagree": 0}, "on_each_pair's_order": {"agree": 49, "disagree": 1, "too_close_to_tell": 5}, "mean_difference": 0.0155, "mean_absolute_difference_as_percent_of_the_mean_size": 3.6, "mean_absolute_difference_in_changes_between_members_as_percent_of_their_mean_size": 8.5}}}]}